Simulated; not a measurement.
{"formula": "LiThNS", "space_group": "P4/nmm", "property": "band gap", "method": {"name": "HSE06, without phonons or spin–orbit coupling, but for the values that name the coupling", "program": "our DFT code", "known_error": "In our tests on 150 semiconductors to which it gave 1 to 4 eV, HSE06 missed the measured gap by 0.3 eV on average, and was up to about 1 eV too narrow in ionic ones."}, "notes": ["HSE06's band edges were sought on its k-mesh, at points where the ground state's bands lie at or near their edges, and where its own levels pointed to a narrower gap. So a place that symmetry doesn't fix is usually taken from those bands, and is only rough.", "The change that spin–orbit coupling makes to the gap is from HSE06 made self-consistent with it.", "Coordinates of k are in the reciprocal axes of the conventional cell."], "structure": {"origin_choice": 2, "cell": {"a": 4.009, "c": 8.775}, "sites": [["Li", "2a", 0.75, 0.25, 0], ["Th", "2c", 0.25, 0.25, 0.3657], ["N", "2b", 0.75, 0.25, 0.5], ["S", "2c", 0.25, 0.25, 0.8393]], "relaxed_in": "r²SCAN", "starting_structure": "a calculated one from the Alexandria database"}, "values": {"band_gap_eV": 3.1, "gap_type": "indirect", "valence_top_at": "near k = (0.31, 0.31, 0.06)", "conduction_bottom_at": "Γ", "least_direct_gap_eV": 3.28, "least_direct_gap_at": "Γ", "band_gap_with_spin_orbit_eV": 3.06, "least_direct_gap_with_spin_orbit_eV": 3.17}, "ground_state": {"method": "r²SCAN", "program": "our DFT code", "energy_above_hull_meV_per_atom": 34, "band_gap_eV": 2.69, "band_gap_with_spin_orbit_eV": 2.64, "magnetic_order": "none"}, "repeats": [{"of": "relaxation and ground state", "report": ["VASP relaxed LiThNS again in r²SCAN, from our DFT code's structure but with its own starting spins, with VASP's own PAW files and energies of the elements. Our DFT code's values are in brackets.", "It has space group P4/nmm, with a = 4.012 Å (4.009 Å), c = 8.779 Å (8.775 Å), and no atom shifted by more than 0.002 Å within the cell.", "Formation energy: −1.952 eV per atom (−1.953).", "Volume: 17.66 Å³ per atom (17.63).", "Gap in HSE06: 3.09 eV (3.10).", "Gap in r²SCAN: 2.68 eV (2.69).", "For the gap, VASP ran HSE06 on a coarse k-mesh. Its gap is corrected by the change in our DFT code's from that mesh to the ground state's, which is −0.01 eV."], "run_times": {"this_calculation": ["The learned potential PET-OMat, finite-difference Hessian to precondition DFT's relaxation (8 atoms): 12 s on 4 vCPUs (AMD EPYC).", "Our DFT code, HSE06 single point with band energies (8 atoms, 16 k-points, bands at 2 k-points): 7 s on 16 vCPUs (Intel Xeon)."]}}], "run_times": {"this_property": ["Our DFT code, HSE06 single point with band energies, 2 runs (8 atoms): 4 s (32 k-points, bands at 2 k-points) and 12 s (64 k-points, bands at 3 k-points) on 16 vCPUs.", "Our DFT code, HSE06+SOC single point with band energies (8 atoms, 32 k-points, bands at 2 k-points): 35 s on 16 vCPUs (Intel Xeon).", "Together these used 14 vCPU-minutes."]}}